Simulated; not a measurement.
{"material": "A free film of tetragonal (P4₂/nmc) Hf0.5Zr0.5O2 with (112) faces, 8 layers of cations thick, at its crystal's own lattice, with 3 × (O replaced by NH) on each face of the cell", "series": ["A free film of tetragonal (P4₂/nmc) Hf0.5Zr0.5O2 with (112) faces, 8 layers of cations thick, at its crystal's own lattice, with both faces ended alike. What changes is the ending.", "A free film of a compound in the phase tetragonal (P4₂/nmc) with (112) faces, 8 layers of cations thick, at its crystal's own lattice, with 3 × (O replaced by NH) on each face of the cell. What changes is the compound.", "A free film of Hf0.5Zr0.5O2 with faces that come from the fluorite cube's {110}, 8 layers of cations thick, at its crystal's own lattice, with 3 × (O replaced by NH) on each face of the cell. What changes is the phase and its face.", "A free film of tetragonal (P4₂/nmc) Hf0.5Zr0.5O2 with (112) faces, 8 layers of cations thick, at its crystal's own lattice, with n × (O replaced by NH) on each face of the cell. What changes is the number n."], "method": "Plane-wave PAW DFT in VASP 6.6.1, with static nuclei and a 600 eV cutoff, on a neutral periodic film of Hf8Zr8O26N6H6 with 14 Å of vacuum and a dipole correction. It was cut from the crystal's r²SCAN+rVV10 structure (indexed on a cell of 3.580, 3.580 and 5.181 Å at 90.0°, 90.0° and 90.0°), with a face of 5.062 × 7.243 Å at 90.0°. Hf and Zr fill alternate planes, which cross the film. Energies are on a 2×1 k-mesh that is shifted off Γ. Levels are on a 2×2 one with Γ, which can miss a band's edge, and so are HSE06's energies, as differences from r²SCAN+rVV10's. One-shot HSE06 is HSE06's energy and levels on r²SCAN+rVV10's orbitals, without self-consistency. There is no vibrational energy, substrate or electrode. The learned potential PET-MAD, with an electrostatic term of ours, relaxed 755 arrangements of a face on 1 cut of the crystal, with the inside held, and then 51 whole films. It also relaxed 10 starts made from the forms that like films take at another thickness or strain, in a smaller cell or in a like compound, or from its own with Hf and Zr exchanged. With steps from PET-MAD, r²SCAN+rVV10 relaxed 7 structures, and this is the lowest that keeps the phase. The others ended +0.08, +0.09, +0.10, -0.16, +0.23 and +0.96 eV from it. One that only DFT keeps may have little or no barrier against leaving its phase. No larger cell was searched, and no other phase unless this film or a like one fell into it. Every atom was free, with no symmetry. The other functionals' values are single points on that structure and on its crystal's. By our own marks, a film keeps its phase if at most a twentieth of its middle layers' bonds break, as few are new, and as vectors they lie within 0.3 Å of the crystal's on average, and keep 40% of the differences between their lengths. A bond that moves by over 1.2 Å counts as broken.", "known_errors": ["We have no measured energy for this sort of ending.", "The crystals' ionisation energies in HSE06, one-shot or self-consistent, against 9 from photoemission on oxides and GaN: 7% off on average (our mark is 10%), and 3 are too large in size; the changes between them are 71% off (mark 50%), and 24 of 27 go the right way. This missed our marks.", "A search with twice the effort, from another seed, found a lower form, by over 0.02 J/m², in 3 of 34 films with an ending or moved ions that keep their phase. The largest gain was 0.09 J/m², or 8% of their mean surface energy.", "The records give the forms so found, but a film with no such start may have missed as much.", "With hydrogen on the faces, the levels depend on which of several nearly tied arrangements is lowest. In 33 of our first 94 watered films with several forms, those within 0.1 eV of each other differed by over 0.5 eV in the vacuum's step, and by up to 1.9 eV, or 30% of an ionisation energy.", "In PBEsol, Quantum ESPRESSO's energies for each area differ from VASP's by 1.1% on average, in 82 of our bare films.", "On average over the 306 of our bare Hf0.5Zr0.5O2 films that had both, one-shot HSE06 differs from self-consistent HSE06 by 0.2% in the energy for each area, +0.05 eV (+0.6%) in the ionisation energy and +0.13 eV (+2.4%) in the gap."], "doubts": ["Some of these results are doubtful; see the notes after them."], "thickness_at_the_crystal's_density_nm": 1.45, "r²SCAN+rVV10_phase": "Of the 96 bonds that its middle has as cut, it has broken 2, and it has made 0 new. As vectors they lie 0.21 Å from the crystal's, and have 91% of the differences between their lengths. The coordination there is 6.7. So it keeps its phase. It is only metastable, as another film that was found lies 0.16 eV a cell (10 meV per cation) lower in r²SCAN+rVV10, at the same lattice. Of the 96 bonds that that one's middle has as cut, it has broken 12, and it has made 0 new. As vectors they lie 0.46 Å from the crystal's, and have 115% of the differences between their lengths. The coordination there is 6.7. So it has left its phase, as it was cut. Of the compound's crystals that we calculated, each turned and strained to fit, the nearest to its middle is polar orthorhombic (Pca2₁), with the atoms a root-mean-square 0.16 Å off, and the next is tetragonal (P4₂/nmc), at 0.36 Å. That is no close fit.", "energies": {"about": "The film's energy over that of its crystal and the gases, for the area of its two faces, so it's their mean. The cell takes up 6 NH3 and gives off 6 H2O, as free molecules at 0 K.", "surface_energy_J_per_m2": {"r²SCAN+rVV10": 3.092, "r²SCAN": 2.88, "PBEsol": 2.626, "LDA": 2.882, "one-shot HSE06": 2.643, "HSE06": 2.641, "spread_as_percent_of_the_main_value": 15}, "the_compound's_usual_phase": "monoclinic (P2₁/c)", "the_film's_energy_over_that_phase's_crystal_and_the_gases_meV_per_cation": {"r²SCAN+rVV10": 979.5, "r²SCAN": 938.2, "PBEsol": 857.8, "LDA": 909.2, "one-shot HSE06": 882.0, "HSE06": 880.4}, "its_own_crystal's_part_of_that_meV_per_cation": {"r²SCAN+rVV10": 94.9, "r²SCAN": 114.1, "PBEsol": 106.6, "LDA": 84.7, "one-shot HSE06": 125.9, "HSE06": 124.8}, "coverage": "8.18 × (O replaced by NH) per nm²", "energy_of_the_change_from_the_bare_film_eV": {"for": "each (O replaced by NH)", "r²SCAN+rVV10": 1.005, "r²SCAN": 1.034, "PBEsol": 0.922, "LDA": 0.951, "one-shot HSE06": 0.955, "HSE06": 0.952, "methods_agree_on_the_sign": "yes"}}, "r²SCAN+rVV10_stress": {"about": "The film's stress beyond its crystal's, as the mean of its two faces. It's positive where a face would shrink, and x is along the cell's first axis.", "surface_stress_N_per_m": {"xx": -3.39, "yy": 7.65, "xy": -0.03}}, "levels_eV": {"the_top's_vacuum_over_the_bottom's": {"r²SCAN+rVV10": 0.0, "r²SCAN": 0.0, "PBEsol": 0.01, "LDA": 0.01, "HSE06": 0.0}, "about_the_edges": "Against the vacuum beside each face. The film's own edges are its last filled and first empty levels, wherever in the film they lie. The crystal's edges are those of the bulk, placed by the mean potential at the middle layers' cations, so they leave out surface states and confinement.", "the_film's_own_edges": {"r²SCAN+rVV10": {"top": {"ionisation_energy": 4.68, "electron_affinity": 1.0}, "bottom": {"ionisation_energy": 4.67, "electron_affinity": 1.0}, "gap": 3.68}, "one-shot HSE06": {"top": {"ionisation_energy": 5.27, "electron_affinity": 0.78}, "bottom": {"ionisation_energy": 5.27, "electron_affinity": 0.77}, "gap": 4.5}, "HSE06": {"top": {"ionisation_energy": 5.19, "electron_affinity": 0.9}, "bottom": {"ionisation_energy": 5.18, "electron_affinity": 0.89}, "gap": 4.29}}, "the_crystal's_edges": {"r²SCAN+rVV10": {"top": {"ionisation_energy": 5.58, "electron_affinity": 0.76}, "bottom": {"ionisation_energy": 5.57, "electron_affinity": 0.76}, "gap": 4.82}, "one-shot HSE06": {"top": {"ionisation_energy": 6.28, "electron_affinity": 0.25}, "bottom": {"ionisation_energy": 6.28, "electron_affinity": 0.24}, "gap": 6.04}, "HSE06": {"top": {"ionisation_energy": 6.16, "electron_affinity": 0.22}, "bottom": {"ionisation_energy": 6.16, "electron_affinity": 0.22}, "gap": 5.94}}}, "r²SCAN+rVV10_structure": {"about": "Coordinations are Hoppe's effective ones, with their weighted bond lengths. An anion's charge is Bader's, with its hydrogens'. A face's anions are those down to 1.2 Å under its outer layer of cations.", "space_group_within_0.05_A": "P2_1", "its_cut_leaves_two_like_faces": true, "the_crystal": {"coordination": 6.7, "bond_A": 2.15, "bader_charge_e": 2.68, "anions": ["8 O on 4 cations at 2.22 Å, -1.34 e"]}, "layers_of_cations_from_the_top": {"coordination": [5.4, 6.3, 6.8, 6.6, 6.6, 6.8, 6.3, 5.4], "bond_A": [2.138, 2.14, 2.167, 2.144, 2.144, 2.166, 2.141, 2.138], "bader_charge_e": [2.53, 2.6, 2.66, 2.68, 2.68, 2.66, 2.6, 2.53]}, "spacings_between_them_A": [1.552, 1.89, 1.826, 1.792, 1.827, 1.889, 1.553], "their_changes_from_the_crystal's_percent": [-14.3, 4.4, 0.9, -1.0, 0.9, 4.3, -14.2], "each_face's_anions_and_any_foreign_ones_inside": {"top": ["1 NH on 3 cations at 2.27 Å, -1.23 e", "1 NH2 on 2 cations at 2.38 Å, -0.67 e", "2 O on 3 cations at 2.13 Å, -1.33 e"], "bottom": ["1 NH on 3 cations at 2.27 Å, -1.23 e", "1 NH2 on 2 cations at 2.38 Å, -0.67 e", "2 O on 3 cations at 2.13 Å, -1.33 e"], "inside": ["2 N on 4 cations at 2.16 Å, -1.68 e"]}, "cell_A": [[5.062, 0.0, 0.0], [0.0, 7.243, 0.0], [0.0, 0.0, 30.6]], "fractional_positions": {"H": "0.9447 0.0764 0.7718; 0.6742 0.0675 0.7429; 0.4636 0.5929 0.7419; 0.9611 0.7901 0.2582; 0.1718 0.3156 0.2571; 0.4422 0.3069 0.2282", "N": "0.8754 0.0718 0.7405; 0.3101 0.5932 0.7205; 0.7889 0.2972 0.6520; 0.2868 0.0855 0.3480; 0.8077 0.7898 0.2796; 0.3730 0.3114 0.2595", "O": "0.8352 0.5803 0.7069; 0.3122 0.0715 0.7012; 0.7737 0.8672 0.6583; 0.2896 0.3621 0.6474; 0.2708 0.7923 0.6434; 0.7276 0.6042 0.5964; 0.2340 0.0900 0.5949; 0.7409 0.0484 0.5840; 0.2094 0.5580 0.5763; 0.7575 0.3445 0.5373; 0.2602 0.8480 0.5336; 0.7647 0.7916 0.5246; 0.2654 0.2931 0.5239; 0.7657 0.0894 0.4763; 0.2643 0.5909 0.4755; 0.7599 0.5348 0.4665; 0.2574 0.0383 0.4628; 0.7081 0.8249 0.4238; 0.2392 0.3343 0.4161; 0.7320 0.2929 0.4051; 0.2259 0.7784 0.4037; 0.7687 0.5906 0.3566; 0.7874 0.0209 0.3527; 0.2712 0.5158 0.3417; 0.8097 0.3115 0.2989; 0.3327 0.8027 0.2931", "Hf": "0.0736 0.8291 0.7016; 0.5135 0.0835 0.6431; 0.0012 0.3254 0.5912; 0.5055 0.5695 0.5308; 0.0051 0.8133 0.4692; 0.4996 0.0574 0.4088; 0.0116 0.2996 0.3569; 0.5711 0.5539 0.2985", "Zr": "0.0563 0.3318 0.7013; 0.5644 0.5767 0.6584; 0.0107 0.8179 0.5868; 0.5115 0.0685 0.5279; 0.0113 0.3140 0.4723; 0.5096 0.5648 0.4133; 0.0622 0.8064 0.3417; 0.5543 0.0511 0.2987"}}, "notes_on_the_results": {"doubts": ["No barrier towards the lower film was calculated, so this one may only rest on a shoulder on the way there.", "The bare film leaves this phase, so the energy of the change from it includes that, and is only rough. "]}, "run_times": ["a crystal's r²SCAN+rVV10 relaxation in VASP, with steps from PET-MAD, 5 runs (12 to 24 atoms): 246 to 776 s each on 16 vCPUs (AMD EPYC, Intel Xeon).", "a search of the faces with the learned potential PET-MAD, 5 runs (48 to 54 atoms): 255 to 593 s each on 16 vCPUs (AMD EPYC, Intel Xeon).", "a film's r²SCAN+rVV10 relaxation in VASP, with steps from PET-MAD, 21 runs (48 to 54 atoms): 244 to 2,304 s each on 16 vCPUs (AMD EPYC, Intel Xeon).", "relaxations with the learned potential PET-MAD, 6 runs (48 to 54 atoms): 61 to 135 s each on 8 vCPUs (AMD EPYC, Intel Xeon).", "a film's single points in VASP, in r²SCAN+rVV10, r²SCAN, PBEsol and the LDA, with Bader's charges by critic2, 2 runs (48 to 54 atoms): 567 to 1,214 s each on 16 vCPUs (AMD EPYC).", "a film's one-shot HSE06 single point in VASP, after one in r²SCAN+rVV10, 2 runs (48 to 54 atoms): 950 to 1,008 s each on 16 vCPUs (AMD EPYC, Intel Xeon).", "a film's HSE06 single point in VASP, after one in r²SCAN+rVV10, 2 runs (48 to 54 atoms): 4,050 to 4,397 s each on 32 vCPUs (AMD EPYC, Intel Xeon).", "a crystal's single points in VASP, in r²SCAN+rVV10, r²SCAN, PBEsol and the LDA, with Bader's charges by critic2 (12 atoms): 160 s on 8 vCPUs (Intel Xeon).", "a crystal's one-shot HSE06 single point in VASP, after one in r²SCAN+rVV10, 3 runs (12 atoms): 203 to 254 s each on 8 vCPUs (AMD EPYC).", "a crystal's HSE06 single point in VASP, after one in r²SCAN+rVV10, 3 runs (12 atoms): 899 to 1,123 s each on 32 vCPUs (AMD EPYC).", "a crystal's single points in VASP, in r²SCAN+rVV10, r²SCAN, PBEsol and the LDA, with Bader's charges by critic2, 2 runs (12 atoms): 192 to 322 s each on 16 vCPUs (AMD EPYC).", "a molecule's r²SCAN+rVV10 relaxation in VASP, and its single points in the other functionals, 2 runs (3 to 4 atoms): 344 to 457 s each on 16 vCPUs (AMD EPYC, Intel Xeon)."]}